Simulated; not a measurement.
{"material": "Pnma ZrGe(010) on Pnma TiSi(110)", "family": "joints between two conductors", "design": {"substrate": "TiSi", "film": "ZrGe", "fit": 1}, "method": "One abrupt interface between two stoichiometric slabs in vacuum, at 0 K, with the film strained to the substrate. Indices are on the axes of each space group's standard setting. Each crystal was relaxed beforehand in r²SCAN+rVV10 in VASP. The learned potential PET-MAD ranked its faces and endings, and with D3 chose the arrangement, and but for magnetic metals and some other magnets set the film's thinning and inner displacements and each slab's far face, which DFT holds as they are. r²SCAN+rVV10 in our DFT code (PAW, 480 eV, dipole correction) relaxed up to 6 Å on each side of the interface, and the same atoms of each slab alone, for up to three pairs of endings. The values are those of the pair with the highest work of separation less the cost of its two cuts, which is the potential's less what the bare slabs gain in DFT.", "check_against_measurements": {"summary": "The works were compared with published values for 30 pairs. The 6 pairs of solid elements, whose values rest on estimated surface energies, were 0.27 J/m² off (root mean square), but the 24 of a metal on a carbide, nitride or boride, mostly measured as liquid drops and then raised by 28% (the median by which the solid metals' calculated surface energies exceed their liquids' measured surface tensions), were 1.3 J/m² too high on average, and their differences hardly beat predicting none (1.15 against 1.26 J/m²). The work functions of 41 faces, nearly all of elements, were 0.31 eV off, and 0.11 eV too low on average. Works between other compounds, and the distance, are unchecked. About a fifth of the library was added after this comparison: most of its magnets, ordered alloys and semimetals, every crystal of over 24 atoms, and those with Pr, Nd or a noble gas.", "properties": {"work of separation": {"bar": "missed, with an error in a change of 1.18 J/m², against a bar of 0.45 and 1.44 for predicting no change", "least_change_taken_as_resolved": "1.45 J/m²"}, "contact potential": {"bar": "missed, with an error in a change of 0.41 eV, against a bar of 0.30 and 0.82 for predicting no change", "least_change_taken_as_resolved": "0.45 eV"}}}, "warnings": ["Nothing tests how far the two crystals would react in time, or whether this interface could be grown. Other faces, endings or oxygen contents can give very different values."], "substrate": {"formula": "TiSi", "space_group": "Pnma", "lattice_lengths_A": [6.5, 3.627, 4.988], "face": "(110)", "cells_in_the_ending": 1, "outer_planes_before_relaxing": "Ti, Si₂ at 0.6 Å, Ti at 1.1 Å, Ti at 1.6 Å", "on_the_relaxed_bare_face": "each element's outermost atom lies at a depth of 0.0 Å for Ti and 0.1 Å for Si", "bare_work_function_eV": 4.11}, "film": {"formula": "ZrGe", "space_group": "Pnma", "lattice_lengths_A": [7.081, 3.903, 5.399], "face": "(010)", "cells_in_the_ending": 1, "outer_planes_before_relaxing": "Zr₂Ge₂, Zr₂Ge₂ at 2.0 Å", "on_the_relaxed_bare_face": "each element's outermost atom lies at a depth of 0.0 Å for Ge and 0.3 Å for Zr", "note": "The lattice lengths are the unstrained crystal's, and the bare levels the strained film's.", "bare_work_function_eV": 3.56}, "fit": "3 cells of ZrGe(010) on 3 of TiSi(110), with [101] along [1-11], in 111.4 Å² and 168 atoms; the film is strained by +0.9% and −3.8% in the plane and +1.4% along its normal", "values": {"work_of_separation_J_per_m2": 2.32, "shortest_distance_across_A": 2.41, "contact_potential_eV": -0.55}, "standard_errors": {"work_of_separation_J_per_m2": 0.01, "contact_potential_eV": 0.13, "shortest_distance_across_A": 0.01}, "definitions": {"work_of_separation_J_per_m2": "The energy to part the interface into two relaxed slabs, with the film still strained.", "shortest_distance_across_A": "The shortest distance between an atom of the substrate and one of the film.", "contact_potential_eV": "The film's work function less the substrate's, on the bare faces that join.", "standard_errors": "Rough allowances for tied endings, a field in a slab, charge in r²SCAN's bands or a semimetal's gap on the k-mesh. They aren't statistical, and leave out the method's own error."}, "search": ["the learned potential PET-MAD, with D3's dispersion, relaxed 64 placings of 4 pairs of endings, and has a work of separation of 2.72 J/m² for this one", "TiSi ends, before relaxing and in one cell of its face, in Ti, Si₂ at 0.6 Å, Ti at 1.1 Å, Ti at 1.6 Å", "ZrGe ends, before relaxing and in one cell of its face, in Zr₂Ge₂, Zr₂Ge₂ at 2.0 Å"], "other_endings": ["in the same DFT with TiSi ending in Si, Ti at 0.4 Å, Ti at 0.9 Å, Si₂ at 1.4 Å (the cut goes through a plane of Si₂, and leaves it partly filled, with Si), which ranks 0.07 J/m² behind: contact potential −0.81 eV and work of separation 2.31 J/m², with a bare work function of 4.37 eV for TiSi and Ge–Si nearest across (its joined cell's furthest atom, of Ti, moved 1.63 Å; less sure, for a rearranged joined cell)", "in the same DFT with TiSi ending in Si, Ti at 0.4 Å, Ti at 0.9 Å, Si₂ at 1.4 Å (the cut goes through a plane of Si₂, and leaves it partly filled, with Si) and ZrGe ending in ZrGe, Zr₂Ge₂ at 2.0 Å (the cut goes through a plane of Zr₂Ge₂, and leaves it partly filled, with ZrGe), which ranks 0.41 J/m² behind: contact potential −0.66 eV and work of separation 2.16 J/m², with a bare work function of 4.37 eV for TiSi, a bare work function of 3.72 eV for ZrGe and Ge–Si nearest across (its joined cell's furthest atom, of Ge, moved 3.35 Å; less sure, for a rearranged joined cell)", "another pair of endings ties with the first, in this ranking or in the potential's alone, so its values could have come first"], "bonding": "shortest distance across 2.41 Å (Ge–Ti, the film's atom first); contacts within 1.17 times their covalent radii and 0.7 Å of both atoms' shortest: Ge–Ti 8.1 per nm² at 2.41–3.25 Å, Ge–Si 2.7 per nm² at 2.49–2.56 Å, Zr–Si 7.2 per nm² at 2.59–3.25 Å, Zr–Ti 7.2 per nm² at 2.91–3.44 Å", "structure": {"cell_A": [[4.988, 7.443, 0.0], [-9.976, 7.443, 0.0], [0.0, 0.0, 38.4]], "symbols": "Ti Si Si Ti Ti Si Si Ti Ti Si Si Ti Ti Si Si Ti Ti Si Si Ti Ti Si Si Ti Ti Si Si Ti Ti Si Si Ti Ti Si Si Ti Ti Si Si Ti Ti Si Si Ti Ti Si Si Ti Ti Si Si Ti Ti Si Si Ti Ti Si Si Ti Ti Si Si Ti Ti Si Si Ti Ti Si Si Ti Ti Si Si Ti Ti Si Si Ti Ti Si Si Ti Ti Si Si Ti Ti Si Si Ti Ti Si Si Ti Zr Zr Ge Ge Zr Zr Ge Ge Zr Zr Ge Ge Zr Zr Ge Ge Zr Zr Ge Ge Zr Zr Ge Ge Zr Zr Ge Ge Zr Zr Ge Ge Zr Zr Ge Ge Zr Zr Ge Ge Zr Zr Ge Ge Zr Zr Ge Ge Zr Zr Ge Ge Zr Zr Ge Ge Zr Zr Ge Ge Zr Zr Ge Ge Zr Zr Ge Ge Zr Zr Ge Ge", "substrate_atoms": 96, "positions_from_the_learned_potential_A": [[-3.04, 13.09, 7.49], [-5.54, 4.84, 7.57], [-3.21, 8.12, 7.79], [-5.61, 7.33, 8.44], [-4.35, 10.23, 8.87], [-1.81, 9.53, 9.04], [-4.31, 12.67, 9.55], [-1.87, 11.93, 9.93], [-8.13, 7.37, 10.37], [-5.73, 6.61, 10.84], [-3.18, 9.8, 11.07], [-0.63, 9.07, 11.47], [-4.35, 11.92, 11.98], [-1.77, 11.18, 12.38], [-9.25, 6.94, 12.65], [-6.84, 6.19, 13.06], [-3.13, 9.07, 13.53], [-0.71, 8.32, 13.92], [-3.21, 11.52, 14.25], [-0.63, 10.77, 14.63], [-4.36, 13.63, 15.15], [-6.78, 5.44, 15.56], [-4.27, 8.64, 15.8], [-1.87, 7.91, 16.14], [-3.13, 10.78, 16.72], [-0.71, 10.01, 17.05], [-3.24, 13.2, 17.49], [-5.69, 5.01, 17.85], [-4.37, 7.96, 18.26], [-6.83, 7.1, 18.8], [-4.51, 10.44, 19.0], [-1.81, 9.66, 19.27], [1.95, 5.65, 7.49], [-5.54, 12.28, 7.57], [-8.19, 8.12, 7.79], [4.37, 7.33, 8.44], [0.64, 2.79, 8.87], [-6.79, 9.53, 9.04], [0.68, 5.23, 9.55], [-6.86, 11.93, 9.93], [1.85, 7.37, 10.37], [4.24, 6.61, 10.84], [-8.17, 9.8, 11.07], [-5.62, 9.07, 11.47], [0.64, 4.47, 11.98], [-6.76, 11.18, 12.38], [0.72, 6.94, 12.65], [3.13, 6.19, 13.06], [-8.12, 9.07, 13.53], [-5.71, 8.31, 13.94], [1.79, 4.1, 14.22], [-5.62, 10.79, 14.59], [0.63, 6.19, 15.12], [3.18, 5.46, 15.58], [0.75, 1.18, 15.77], [-6.83, 7.87, 16.26], [1.87, 3.34, 16.61], [-5.67, 10.1, 16.98], [1.76, 5.72, 17.56], [-5.66, 12.54, 17.89], [-9.42, 7.95, 18.23], [3.06, 7.18, 19.0], [0.69, 3.17, 18.94], [-6.99, 9.55, 18.96], [-3.04, 5.65, 7.49], [-0.55, 4.84, 7.57], [1.78, 8.12, 7.79], [-0.62, 7.33, 8.44], [0.64, 10.23, 8.87], [-1.81, 2.09, 9.04], [-4.31, 5.23, 9.55], [-1.87, 4.49, 9.93], [-3.14, 7.37, 10.37], [-0.75, 6.61, 10.84], [1.8, 9.8, 11.07], [-0.63, 1.62, 11.47], [-4.35, 4.47, 11.98], [-1.77, 3.74, 12.38], [-4.27, 6.94, 12.65], [-1.85, 6.19, 13.06], [1.85, 9.07, 13.53], [-0.73, 0.86, 13.96], [-3.22, 4.09, 14.2], [-0.62, 3.34, 14.58], [-4.37, 6.19, 15.1], [-1.82, 5.46, 15.52], [0.73, 8.62, 15.8], [3.14, 7.88, 16.31], [-3.12, 3.33, 16.58], [-0.65, 2.64, 16.95], [-3.28, 5.73, 17.48], [-0.73, 5.05, 17.76], [0.59, 7.91, 18.28], [-1.84, 7.23, 18.51], [0.76, 10.49, 18.81], [-1.86, 2.26, 18.95], [2.98, 7.29, 30.64], [0.1, 4.68, 30.62], [-5.22, 12.58, 30.91], [-8.11, 9.97, 30.9], [-0.02, 1.9, 28.84], [2.91, 4.34, 28.84], [-1.81, 4.15, 28.8], [1.19, 6.4, 28.81], [2.99, 7.19, 26.85], [0.05, 4.77, 26.86], [-5.22, 12.36, 26.87], [1.76, 2.72, 26.86], [-0.04, 1.9, 24.93], [-7.02, 11.81, 24.91], [-1.81, 4.17, 24.9], [1.2, 6.37, 24.88], [3.02, 7.12, 22.88], [-0.0, 4.77, 22.91], [-5.08, 12.36, 22.76], [1.8, 2.83, 23.02], [0.0, 1.87, 21.17], [-7.03, 11.83, 20.86], [-1.79, 4.13, 20.72], [1.06, 6.41, 20.76], [-3.67, 4.81, 30.64], [-1.56, 9.64, 30.62], [-1.9, 2.66, 30.91], [0.2, 7.49, 30.9], [-1.69, 6.86, 28.84], [1.24, 9.3, 28.84], [-3.47, 9.11, 28.8], [-0.48, 11.36, 28.81], [-3.66, 4.71, 26.85], [-1.61, 9.73, 26.86], [-1.9, 2.44, 26.87], [0.1, 7.68, 26.86], [-1.69, 6.87, 24.91], [1.23, 9.3, 24.92], [-3.4, 9.14, 24.89], [-0.49, 11.35, 24.86], [-3.69, 4.68, 22.9], [-1.63, 9.77, 22.79], [-1.91, 2.46, 22.98], [0.12, 7.66, 22.99], [-1.66, 6.9, 21.07], [1.23, 9.25, 21.1], [-3.65, 9.06, 20.93], [-5.41, 4.06, 20.71], [-5.33, 9.77, 30.64], [-8.21, 7.16, 30.62], [-3.56, 7.62, 30.91], [-6.45, 5.01, 30.9], [-3.35, 11.82, 28.84], [-5.41, 6.82, 28.84], [-5.14, 14.07, 28.8], [-7.13, 8.88, 28.81], [-5.32, 9.67, 26.85], [-8.26, 7.25, 26.86], [-3.56, 7.4, 26.87], [-6.56, 5.2, 26.86], [-3.36, 11.84, 24.91], [-5.41, 6.8, 24.9], [-5.16, 14.07, 24.92], [-7.12, 8.86, 24.95], [-5.31, 9.69, 23.05], [-8.3, 7.22, 23.07], [-3.55, 7.38, 22.97], [-6.63, 5.15, 22.85], [-3.11, 12.29, 20.24], [-5.43, 6.85, 21.06], [-5.12, 14.07, 20.71], [-7.22, 8.86, 21.26]], "relaxed_positions_A": [[-3.04, 13.09, 7.49], [-5.54, 4.84, 7.57], [-3.21, 8.12, 7.79], [-5.61, 7.33, 8.44], [-4.35, 10.23, 8.87], [-1.81, 9.53, 9.04], [-4.31, 12.67, 9.55], [-1.87, 11.93, 9.93], [-8.13, 7.37, 10.37], [-5.73, 6.61, 10.84], [-3.18, 9.8, 11.07], [-0.63, 9.07, 11.47], [-4.35, 11.92, 11.98], [-1.77, 11.18, 12.38], [-9.25, 6.94, 12.65], [-6.84, 6.19, 13.06], [-3.13, 9.07, 13.53], [-0.7, 8.32, 13.93], [-3.21, 11.53, 14.26], [-0.63, 10.78, 14.63], [-4.36, 13.65, 15.15], [-6.78, 5.45, 15.57], [-4.26, 8.68, 15.81], [-1.86, 7.95, 16.15], [-3.11, 10.81, 16.74], [-0.69, 10.05, 17.06], [-3.24, 13.25, 17.5], [-5.67, 5.06, 17.85], [-4.35, 8.0, 18.3], [-6.83, 7.14, 18.84], [-4.44, 10.48, 19.0], [-1.82, 9.7, 19.28], [1.95, 5.65, 7.49], [-5.54, 12.28, 7.57], [-8.19, 8.12, 7.79], [4.37, 7.33, 8.44], [0.64, 2.79, 8.87], [-6.79, 9.53, 9.04], [0.68, 5.23, 9.55], [-6.86, 11.93, 9.93], [1.85, 7.37, 10.37], [4.24, 6.61, 10.84], [-8.17, 9.8, 11.07], [-5.62, 9.07, 11.47], [0.64, 4.47, 11.98], [-6.76, 11.18, 12.38], [0.72, 6.94, 12.65], [3.13, 6.19, 13.06], [-8.12, 9.07, 13.53], [-5.7, 8.32, 13.95], [1.79, 4.11, 14.23], [-5.62, 10.8, 14.61], [0.64, 6.21, 15.13], [3.2, 5.47, 15.59], [0.75, 1.23, 15.77], [-6.83, 7.91, 16.28], [1.88, 3.38, 16.64], [-5.67, 10.11, 17.03], [1.79, 5.77, 17.57], [-5.65, 12.57, 17.92], [-9.41, 8.01, 18.21], [3.12, 7.26, 18.94], [0.7, 3.18, 18.96], [-6.98, 9.61, 19.05], [-3.04, 5.65, 7.49], [-0.55, 4.84, 7.57], [1.78, 8.12, 7.79], [-0.62, 7.33, 8.44], [0.64, 10.23, 8.87], [-1.81, 2.09, 9.04], [-4.31, 5.23, 9.55], [-1.87, 4.49, 9.93], [-3.14, 7.37, 10.37], [-0.75, 6.61, 10.84], [1.8, 9.8, 11.07], [-0.63, 1.62, 11.47], [-4.35, 4.47, 11.98], [-1.77, 3.74, 12.38], [-4.27, 6.94, 12.65], [-1.85, 6.19, 13.06], [1.85, 9.07, 13.53], [-0.72, 0.87, 13.95], [-3.22, 4.11, 14.21], [-0.62, 3.37, 14.59], [-4.36, 6.21, 15.14], [-1.81, 5.48, 15.53], [0.74, 8.65, 15.81], [3.16, 7.92, 16.29], [-3.11, 3.37, 16.62], [-0.64, 2.67, 16.98], [-3.24, 5.75, 17.54], [-0.68, 5.1, 17.77], [0.62, 7.94, 18.33], [-1.8, 7.27, 18.54], [0.75, 10.51, 18.86], [-1.85, 2.35, 19.01], [2.94, 7.29, 30.74], [0.06, 4.68, 30.72], [-5.26, 12.58, 31.01], [-8.15, 9.97, 31.01], [-0.07, 1.9, 28.94], [2.87, 4.34, 28.94], [-1.85, 4.14, 28.91], [1.15, 6.39, 28.92], [2.95, 7.19, 26.96], [0.01, 4.77, 26.96], [-5.26, 12.36, 26.98], [1.72, 2.72, 26.97], [-0.07, 1.91, 25.02], [-7.06, 11.81, 25.02], [-1.86, 4.16, 24.98], [1.16, 6.37, 24.98], [2.97, 7.11, 22.99], [-0.04, 4.78, 23.02], [-5.1, 12.37, 22.88], [1.76, 2.83, 23.09], [0.0, 1.88, 21.2], [-7.05, 11.85, 20.98], [-1.8, 4.1, 20.91], [1.03, 6.42, 20.85], [-3.71, 4.81, 30.74], [-1.61, 9.64, 30.72], [-1.94, 2.66, 31.01], [0.16, 7.49, 31.01], [-1.73, 6.86, 28.94], [1.2, 9.3, 28.94], [-3.52, 9.11, 28.91], [-0.52, 11.36, 28.92], [-3.7, 4.7, 26.96], [-1.65, 9.73, 26.96], [-1.94, 2.44, 26.98], [0.05, 7.68, 26.97], [-1.73, 6.87, 25.01], [1.2, 9.3, 25.01], [-3.45, 9.14, 24.97], [-0.54, 11.33, 24.95], [-3.75, 4.66, 23.01], [-1.7, 9.76, 22.82], [-1.93, 2.44, 23.05], [0.07, 7.68, 23.05], [-1.7, 6.89, 21.1], [1.21, 9.27, 21.15], [-3.7, 9.06, 20.93], [-5.45, 4.06, 20.8], [-5.37, 9.77, 30.74], [-8.26, 7.16, 30.72], [-3.6, 7.62, 31.01], [-6.49, 5.01, 31.01], [-3.39, 11.82, 28.94], [-5.45, 6.82, 28.94], [-5.18, 14.07, 28.91], [-7.17, 8.88, 28.92], [-5.37, 9.67, 26.96], [-8.3, 7.25, 26.96], [-3.6, 7.4, 26.98], [-6.6, 5.2, 26.97], [-3.41, 11.85, 25.02], [-5.44, 6.8, 24.98], [-5.21, 14.08, 25.01], [-7.16, 8.86, 25.02], [-5.35, 9.68, 23.12], [-8.36, 7.24, 23.14], [-3.57, 7.37, 23.04], [-6.69, 5.16, 22.94], [-3.1, 12.36, 20.27], [-5.46, 6.85, 21.11], [-5.19, 14.06, 20.78], [-7.23, 8.87, 21.33]], "largest_force_eV_per_A": 0.051}, "run_times": ["structure search with the learned potential PET-MAD and D3 (168 atoms): 453 s on 16 vCPUs (AMD EPYC).", "r²SCAN+rVV10 relaxation of a slab in our DFT code, 7 runs (72 to 168 atoms): 72 to 515 s each on 16 vCPUs (Intel Xeon).", "r²SCAN+rVV10 single point of a slab in our DFT code, 3 runs (168 atoms): 162 to 294 s each on 60 vCPUs (AMD EPYC, Intel Xeon).", "r²SCAN+rVV10 single point of a slab in our DFT code, 4 runs (72 to 96 atoms): 47 to 139 s each on 16 vCPUs (AMD EPYC, Intel Xeon)."]}